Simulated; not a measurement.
{"formula": "NbS2Cl2", "space_group": "C2/m", "property": "infrared spectrum", "method": {"name": "r²SCAN+rVV10, from the harmonic vibrations at Γ and the Born charges, with the response to a field in r²SCAN", "program": "dft", "known_error": "In our tests of r²SCAN on 200 measured infrared and Raman lines of 41 crystals, half of the frequencies were within 1.6% and nine in ten within 7%, soft ones worst, but no intensity was compared with a measurement."}, "notes": ["By symmetry, the optical modes are 8Ag + 7Bg, seen in Raman spectra alone; and 5Au + 7Bu, seen in infrared spectra alone.", "Only a few kinds of bond are examined in naming a mode's motion, so it may also stretch others.", "The lines are at their harmonic, transverse frequencies. Stability away from Γ wasn't calculated. Intensities are areas, averaged over directions and for a mole of the formula as it's written. A relative one has the largest as 100, and is null where symmetry forbids the line. Brackets give the direction of the field that is absorbed. Only the main shares of the kinetic energy are given.", "The remaining notes are on the crystal's structure and ground state.", "The gap in r²SCAN+rVV10 is typically 20 to 30% too narrow, by our tests."], "caution": "Some of these results are doubtful; see the notes after them.", "values": {"infrared_active_lines": 12, "strongest_line_cm-1": 233, "its_intensity_km_per_mol": 165, "total_intensity_km_per_mol": 503, "highest_polar_longitudinal_frequency_cm-1": 595, "lines": [{"frequency_cm-1": 95, "symmetry": "Ag", "relative_intensity": null, "raman_active": true, "kinetic_energy": "S 56%, Cl 44%"}, {"frequency_cm-1": 116, "symmetry": "Bu (⊥ b)", "relative_intensity": 0, "raman_active": false, "kinetic_energy": "S 56%, Cl 40%"}, {"frequency_cm-1": 136, "symmetry": "Bg", "relative_intensity": null, "raman_active": true, "kinetic_energy": "Cl 44%, Nb 30%, S 27%"}, {"frequency_cm-1": 150, "symmetry": "Bg", "relative_intensity": null, "raman_active": true, "kinetic_energy": "S 44%, Nb 36%, Cl 19%"}, {"frequency_cm-1": 155, "symmetry": "Ag", "relative_intensity": null, "raman_active": true, "kinetic_energy": "Cl 58%, S 42%"}, {"frequency_cm-1": 160, "symmetry": "Bu (⊥ b)", "relative_intensity": 17, "raman_active": false, "kinetic_energy": "Cl 49%, S 32%, Nb 19%"}, {"frequency_cm-1": 174, "symmetry": "Bg", "relative_intensity": null, "raman_active": true, "kinetic_energy": "Cl 40%, S 32%, Nb 29%"}, {"frequency_cm-1": 181, "symmetry": "Au (∥ b)", "relative_intensity": 0, "raman_active": false, "kinetic_energy": "Cl 93%"}, {"frequency_cm-1": 209, "symmetry": "Au (∥ b)", "relative_intensity": 7, "raman_active": false, "kinetic_energy": "Cl 79%, S 17%"}, {"frequency_cm-1": 214, "symmetry": "Ag", "relative_intensity": null, "raman_active": true, "kinetic_energy": "Cl 69%, S 16%", "motion": "stretches Nb–Cl"}, {"frequency_cm-1": 229, "symmetry": "Bu (⊥ b)", "relative_intensity": 9, "raman_active": false, "kinetic_energy": "Cl 62%, S 29%", "motion": "stretches Nb–Cl"}, {"frequency_cm-1": 233, "symmetry": "Bu (⊥ b)", "relative_intensity": 100, "raman_active": false, "kinetic_energy": "Cl 80%", "motion": "stretches Nb–Cl"}, {"frequency_cm-1": 242, "symmetry": "Ag", "relative_intensity": null, "raman_active": true, "kinetic_energy": "Cl 64%, Nb 20%, S 16%"}, {"frequency_cm-1": 244, "symmetry": "Bg", "relative_intensity": null, "raman_active": true, "kinetic_energy": "Cl 97%", "motion": "stretches Nb–Cl"}, {"frequency_cm-1": 254, "symmetry": "Au (∥ b)", "relative_intensity": 10, "raman_active": false, "kinetic_energy": "S 83%", "motion": "turns S₂ groups"}, {"frequency_cm-1": 255, "symmetry": "Bg", "relative_intensity": null, "raman_active": true, "kinetic_energy": "Cl 80%, S 16%"}, {"frequency_cm-1": 283, "symmetry": "Ag", "relative_intensity": null, "raman_active": true, "kinetic_energy": "Cl 63%, S 24%", "motion": "stretches Nb–Cl"}, {"frequency_cm-1": 287, "symmetry": "Au (∥ b)", "relative_intensity": 94, "raman_active": false, "kinetic_energy": "Cl 84%", "motion": "stretches Nb–Cl"}, {"frequency_cm-1": 306, "symmetry": "Ag", "relative_intensity": null, "raman_active": true, "kinetic_energy": "S 99%", "motion": "turns S₂ groups"}, {"frequency_cm-1": 314, "symmetry": "Bg", "relative_intensity": null, "raman_active": true, "kinetic_energy": "Nb 48%, S 39%", "motion": "stretches Nb–S and Nb–Cl"}, {"frequency_cm-1": 315, "symmetry": "Au (∥ b)", "relative_intensity": 27, "raman_active": false, "kinetic_energy": "S 60%, Nb 40%", "motion": "shifts S₂ groups"}, {"frequency_cm-1": 335, "symmetry": "Ag", "relative_intensity": null, "raman_active": true, "kinetic_energy": "Nb 50%, S 49%", "motion": "stretches Nb–S"}, {"frequency_cm-1": 336, "symmetry": "Bg", "relative_intensity": null, "raman_active": true, "kinetic_energy": "Nb 52%, S 40%", "motion": "stretches Nb–S"}, {"frequency_cm-1": 356, "symmetry": "Bu (⊥ b)", "relative_intensity": 19, "raman_active": false, "kinetic_energy": "S 73%, Nb 26%", "motion": "stretches Nb–S"}, {"frequency_cm-1": 373, "symmetry": "Bu (⊥ b)", "relative_intensity": 11, "raman_active": false, "kinetic_energy": "Nb 49%, S 46%", "motion": "stretches Nb–S"}, {"frequency_cm-1": 593, "symmetry": "Bu (⊥ b)", "relative_intensity": 10, "raman_active": false, "kinetic_energy": "S 99%", "motion": "stretches S–S"}, {"frequency_cm-1": 599, "symmetry": "Ag", "relative_intensity": null, "raman_active": true, "kinetic_energy": "S 99%", "motion": "stretches S–S"}]}, "structure": {"cell": {"a": 6.258, "b": 11.107, "c": 6.666, "beta": 110.84}, "sites": [["Nb", "4g", 0, 0.129, 0], ["S", "4i", 0.1513, 0, 0.326], ["S", "4i", 0.3448, 0, 0.1413], ["Cl", "8j", 0.2235, 0.2075, 0.769]], "relaxed_in": "r²SCAN+rVV10", "starting_structure": "a measured one from the Crystallography Open Database"}, "ground_state": {"method": "r²SCAN+rVV10", "program": "dft", "energy_above_hull_meV_per_atom": 0, "magnetic_order": "none"}, "notes_on_the_results": {"notes": ["The second strongest line, at 287 cm⁻¹, is 94% as strong as the strongest, so a small error could make them change places.", "The Born charges, as means over directions and each element's atoms, are 2.34 for Nb, −0.11 for S and −1.06 for Cl. A line's dipole needn't follow from the mean Born charges, since their principal values run from 1.26 to 2.94 for Nb, from −0.45 to 0.18 for S and from −2.18 to −0.28 for Cl."]}, "run_times": {"this_property": ["r²SCAN+rVV10 finite-difference Γ-point phonons with their ground state (10 atoms, 80 k-points): 3.8 min on 4 vCPUs (Intel Xeon Platinum 8259CL).", "r²SCAN DFPT permittivity and Born charges with their ground state (10 atoms, 80 k-points, further k-points of its own for the field's response): 7 s on 16 vCPUs (AMD EPYC).", "Together these used 17 vCPU-minutes."]}}